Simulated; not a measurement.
{"formula": "Ba4Zr3S10", "space_group": "I4/mmm", "property": "effective masses", "method": {"name": "r²SCAN+rVV10 without spin–orbit coupling or phonons, as the bare bands' conductivity masses, averaged over each edge's carriers at 300 K", "program": "The DFT code and BoltzTraP2 26.3.1", "known_error": "In our tests against HSE06 with spin–orbit coupling, r²SCAN's mean masses were 8% off for the electrons of 12 semiconductors and 13% off for the holes of nine, which were mostly too light."}, "notes": ["A carrier's mass is the harmonic mean over directions.", "The distance to the next band is the least at one k-point, among the states within 0.1 eV of the edge.", "Values are capped at 50 mₑ. A heavier mass is only rough, and the interpolation's noise can make it far too light.", "Coordinates of k are in the reciprocal axes of the conventional cell."], "caution": "The crystal's structure or ground state is in some doubt; see the notes after the results.", "values": {"electron_mass_mₑ": 0.3, "electron_masses_by_direction_mₑ": {"in the ab plane": 0.2, "along c": "over 50"}, "electron_density_of_states_mass_mₑ": 0.78, "effective_density_of_conduction_states_at_300_K_per_cm3": 1.7e+19, "conduction_bottom_at": "Γ", "distance_to_the_next_conduction_band_eV": 0.01, "hole_mass_mₑ": 1.7, "hole_masses_by_direction_mₑ": {"in the ab plane": 1.6, "along c": 2.2}, "hole_density_of_states_mass_mₑ": 2.7, "effective_density_of_valence_states_at_300_K_per_cm3": 1.1e+20, "valence_top_at": "zone-boundary point k = (0.5, 0.5, 0)", "distance_to_the_next_valence_band_eV": 0.0}, "structure": {"cell": {"a": 5.001, "c": 35.607}, "sites": [["Ba", "4e", 0, 0, 0.3001], ["Ba", "4e", 0, 0, 0.4322], ["Zr", "2a", 0, 0, 0], ["Zr", "4e", 0, 0, 0.143], ["S", "4c", 0, 0.5, 0], ["S", "4e", 0, 0, 0.0705], ["S", "4e", 0, 0, 0.2132], ["S", "8g", 0, 0.5, 0.1392]], "relaxed_in": "r²SCAN+rVV10", "starting_structure": "a calculated one from the Materials Project"}, "ground_state": {"method": "r²SCAN+rVV10", "program": "dft", "energy_above_hull_meV_per_atom": 13, "magnetic_order": "none"}, "notes_on_the_results": {"notes": ["Electrons, whose edge lies at Γ: 0.20 mₑ in the ab plane and 300 along c, with a harmonic mean of 0.30. Their density-of-states mass, with all bands and valleys, is 0.78 mₑ. At the edge's own wavevector, the next band lies 0.02 eV higher. Among the states within 0.1 eV of the edge, that vertical distance falls to about 0.01 eV.", "The remaining notes are on the crystal's structure and ground state.", "At its size, the gap in r²SCAN+rVV10 is typically 20 to 40% too narrow, by our tests, and can be under half the real one."]}, "run_times": {"this_property": ["r²SCAN+rVV10 single point with band energies, 6 runs (17 atoms, 49 k-points): from 7 s (bands at 21 k-points) to 61 s (bands at 320 k-points) on 16 vCPUs, summing to 2.5 min.", "BoltzTraP2, band interpolation and Boltzmann transport (17 atoms, 9 bands, 506 irreducible k-points): 10 s on 4 vCPUs (AMD EPYC).", "Together these used 41 vCPU-minutes."]}}